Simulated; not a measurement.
{"formula": "ScCu6Ga4", "space_group": "P-6m2", "property": "optical response and colour of a metal", "method": {"name": "r²SCAN", "program": "dft", "known_error": "In our tests on 21 metals, its reflectance near 633 nm missed the measured one by 4 percentage points in the median, but by 19 to 28 in copper, TiN and AuAl₂, and in an earlier test by 38 in VN."}, "notes": ["The spectrum is that of independent particles, without local fields or spin–orbit coupling. The free electrons' damping isn't calculated, but taken as 0.1 eV. The transitions between bands are smeared by 0.1 eV, and their lifetimes, which would smooth peaks and dips, are left out.", "A reflectance is a flat surface's at normal incidence, and the colour is that of its mirror reflection in daylight. They and ε are means over polarisations. The film is free-standing and has that mean ε, and the sunlight is AM1.5G. The sphere is far smaller than the wavelength, and a value for a range is a mean over photon energy.", "r²SCAN puts the filled d bands of Cu too high, so any transitions from them begin too low, in a true metal by some tenths of an eV.", "The lowest plasmon is taken as the first energy at which ε₁ rises through zero with an ε₂ under 2, or under 5 if that zero is sharp. The strongest peak of energy loss can lie far higher. Over 8 eV ε₁ often grazes zero, so the plasmon can be many eV wide, and another zero could have counted. Its energy hasn't been tested against measurement."], "structure": {"cell": {"a": 6.816, "c": 3.887}, "sites": [["Sc", "1a", 0, 0, 0], ["Cu", "3j", 0.5397, 0.4603, 0], ["Cu", "3k", 0.2081, 0.7919, 0.5], ["Ga", "1c", "1/3", "2/3", 0], ["Ga", "3k", 0.8095, 0.1905, 0.5]], "relaxed_in": "r²SCAN", "starting_structure": "a calculated one from the Alexandria database"}, "values": {"unscreened_plasma_energy_of_free_electrons_eV": 5.52, "least_unscreened_plasma_energy_over_polarisations_eV": 5.2, "polarisation_of_plasmon_and_onset": "along c", "lowest_plasmon_eV": 14.33, "interband_onset_eV": null, "reflectance_percent": {"450 nm": 56, "550 nm": 61, "633 nm": 62, "650 nm": 62}, "permittivity_at_633_nm": {"ε1": -6.6, "ε2": 21}, "interband_ε2": {"0.5 eV": 106, "0.75 eV": 53, "1 eV": 30, "1.25 eV": 32, "1.5 eV": 23, "2 eV": 21, "3 eV": 13, "5 eV": 7.0}, "plasmonic_quality_−ε1/ε2_at_633_nm": 0.31, "colour_CIELAB": {"L*": 82, "a*": 0, "b*": 4, "C*": 4}, "sunlight_absorbed_by_an_opaque_piece_percent": 33, "daylight_through_a_10_nm_film_percent": 22, "width_of_hyperbolic_range_eV": 0.0, "absorption_of_a_small_sphere_in_water_um2_per_um3": {"400 to 700 nm": 16, "700 to 1350 nm": 4.5}, "mean_interband_ε2_from_800_to_2500_nm": 43}, "ground_state": {"method": "r²SCAN", "program": "dft", "energy_above_hull_meV_per_atom": 74, "magnetic_order": "none"}, "notes_on_the_results": {"notes": ["The free electrons' plasma energy is 5.52 eV (5.2 across c and 6.1 along c). The plasmon is given for light polarised along c, where the crystal conducts best. With the transitions between bands, the lowest plasmon lies at 14.33 eV, where that polarisation's ε₁ rises through zero and ε₂, with the free electrons' part, is 0.78.", "For light polarised along c, the ε₂ of the transitions between bands is already over 1 at 0.3 eV, the lowest energy that is looked at, so no onset is given. A clear window, in which it stays under 1 just above the plasmon, is looked for only where the plasmon lies under 5 eV.", "At 633 nm, depending on the polarisation, it reflects 60% across c and 65% along c, a contrast of 5 points.", "The absorption of a small sphere of it in water has no strong, clear peak between 0.5 and 5 eV, but rises to 77 μm² per μm³ by 5 eV. The sphere's plasmon needs ε₁ near −3.5 and a small ε₂."]}, "run_times": {"this_property": ["r²SCAN single point with independent-particle optics (11 atoms, 539 k-points, 145 bands, k·p interpolation between the k-points): 2.5 min on 4 vCPUs (Intel Xeon)."]}}